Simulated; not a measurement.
{"series": "on Si(100)-(2×1), with one OH and one H on each dimer, and every OH on the same side of the row: first a precursor of Zr binds at O–H and loses NMe₂ as HNMe₂; and in this step the grafted group loses NMe₂ as HNMe₂ to another O–H", "what_changes": "the rest of the precursor", "about": "These values are gathered from the members' own records, and the series may have further members that aren't given here. A pair of members is compared in the methods that have both. The methods disagree on it if two put it in opposite orders, each by more than any stated margin, and it's otherwise too close to tell if one is within that margin. Signs are counted likewise. A percentage is null where the mean size is within the margin. Agreement between methods doesn't show that they're right.", "quantities": [{"quantity": "the reaction energy, in eV", "methods_and_checks": [{"for": ["Zr(NMe₂)₄"], "about": "Plane-wave PAW DFT on slabs in VASP 6.6.1, with no zero-point terms. A learned potential proposed the structures, r²SCAN+rVV10 converged them, and any other method is a single point on those. This sort of step missed our check against measurements. Against 4 measured apparent activation energies, of silanes with silica's OH and of water with Al–CH₃, with zero-point terms added, r²SCAN+rVV10 was off by 0.27 eV on average (31% of their mean size), and too low in 2. On the same structures the error was 0.26 eV (30%) in HSE06-D3(BJ), 0.28 eV (33%) in rev-vdW-DF2, 0.48 eV (56%) in RPBE. Of 5 differences over 0.3 eV between those cases, r²SCAN+rVV10 had the right sign in 3, and was off by 0.45 eV (55%) on average. One reference was measured in supercritical CO₂, and one is our slope through two measured rates. No barrier of a metal precursor, or on a nitride, was checked. As a rough test of energies, one molecule's ligand exchanges in r²SCAN+rVV10 released this share of a whole cycle's measured heat, which includes the film's condensation: 72% for Al₂O₃. These checks, and any counts of repeated searches, are from calculations in our DFT code, another code. On our DFT code's structures for 81 cases, VASP's barriers and energies differed from that code's by a mean 0.016 eV in r²SCAN+rVV10 (1.4% of their mean size), by 0.009 eV or less in HSE06-D3(BJ) and RPBE (under 1%), and by 0.031 eV in rev-vdW-DF2 (3%). In the 38 quickest of 64 cases that were repeated whole, r²SCAN+rVV10's values differed by a median 0.013 eV (1%). But three of those searches ended with another path or site, and had values up to fourfold, or 1.5 eV, apart. RPBE has no dispersion term, so can put a state that dispersion binds, as it does a large adsorbed molecule, far too high. The methods' agreement is therefore also counted without it."}, {"for": ["ZrCp(NMe₂)₃"], "about": "Plane-wave PAW DFT on slabs in VASP 6.6.1, with no zero-point terms. A learned potential proposed the structures, r²SCAN+rVV10 converged them, and any other method is a single point on those. This sort of step missed our check against measurements. Against 4 measured apparent activation energies, of silanes with silica's OH and of water with Al–CH₃, with zero-point terms added, r²SCAN+rVV10 was off by 0.27 eV on average (31% of their mean size), and too low in 2. On the same structures the error was 0.26 eV (30%) in HSE06-D3(BJ), 0.28 eV (33%) in rev-vdW-DF2, 0.48 eV (56%) in RPBE. Of 5 differences over 0.3 eV between those cases, r²SCAN+rVV10 had the right sign in 3, and was off by 0.45 eV (55%) on average. One reference was measured in supercritical CO₂, and one is our slope through two measured rates. No barrier of a metal precursor, or on a nitride, was checked. As a rough test of energies, one molecule's ligand exchanges in r²SCAN+rVV10 released this share of a whole cycle's measured heat, which includes the film's condensation: 72% for Al₂O₃. These checks, and any counts of repeated searches, are from calculations in our DFT code, another code. On our DFT code's structures for 81 cases, VASP's barriers and energies differed from that code's by a mean 0.016 eV in r²SCAN+rVV10 (1.4% of their mean size), by 0.009 eV or less in HSE06-D3(BJ) and RPBE (under 1%), and by 0.031 eV in rev-vdW-DF2 (3%). In the 38 quickest of 64 cases that were repeated whole, r²SCAN+rVV10's values differed by a median 0.013 eV (1%). But three of those searches ended with another path or site, and had values up to fourfold, or 1.5 eV, apart. RPBE has no dispersion term, so can put a state that dispersion binds, as it does a large adsorbed molecule, far too high. The methods' agreement is therefore also counted without it. A value “on a cluster” is a hybrid's on the slab, corrected to the named method on a cluster that is cut from it, and so isn't independent of that hybrid's."}], "members": [{"member": "Zr(NMe₂)₄", "note": "Its own record lists a doubt. Its step draws two distant sites together, and its energies may be far lower at a closer pair.", "r²SCAN+rVV10": -0.12, "HSE06-D3(BJ)": -0.11, "rev-vdW-DF2": -0.11, "RPBE": -0.71}, {"member": "ZrCp(NMe₂)₃", "note": "Its own record lists a doubt. Its step draws two distant sites together, and its energies may be far lower at a closer pair.", "r²SCAN+rVV10": 0.02, "HSE06-D3(BJ)": 0.01, "rev-vdW-DF2": 0.04, "RPBE": -0.57, "ωB97M-V on a cluster": -0.05}], "agreement": {"margin": 0.03, "all methods but RPBE and ωB97M-V on a cluster": {"on_each_member's_sign": {"agree": 1, "disagree": 0, "too_close_to_tell": 1}, "on_each_pair's_order": {"agree": 1, "disagree": 0}}, "all methods": {"on_each_member's_sign": {"agree": 1, "disagree": 1}, "on_each_pair's_order": {"agree": 1, "disagree": 0}}, "HSE06-D3(BJ) against r²SCAN+rVV10": {"on_each_member's_sign": {"agree": 1, "disagree": 0, "too_close_to_tell": 1}, "on_each_pair's_order": {"agree": 1, "disagree": 0}, "mean_difference": 0.0, "mean_absolute_difference_as_percent_of_the_mean_size": 14.3, "mean_absolute_difference_in_changes_between_members_as_percent_of_their_mean_size": 14.3}, "rev-vdW-DF2 against r²SCAN+rVV10": {"on_each_member's_sign": {"agree": 1, "disagree": 0, "too_close_to_tell": 1}, "on_each_pair's_order": {"agree": 1, "disagree": 0}, "mean_difference": 0.015, "mean_absolute_difference_as_percent_of_the_mean_size": 21.4, "mean_absolute_difference_in_changes_between_members_as_percent_of_their_mean_size": 7.1}, "RPBE against r²SCAN+rVV10": {"on_each_member's_sign": {"agree": 1, "disagree": 0, "too_close_to_tell": 1}, "on_each_pair's_order": {"agree": 1, "disagree": 0}, "mean_difference": -0.59, "mean_absolute_difference_as_percent_of_the_mean_size": 842.9, "mean_absolute_difference_in_changes_between_members_as_percent_of_their_mean_size": 0.0}}}]}